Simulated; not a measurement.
{"formula": "La2Pt3CuZn4", "space_group": "P-4m2", "property": "plasma frequency and Fermi velocity", "method": {"name": "r²SCAN", "program": "The DFT code and BoltzTraP2 26.3.1", "known_error": "In our tests on 28 metals, its plasma frequencies missed the measured ones by 13% in the median and were mostly too high, most of all in the magnets Fe and FeSn, at 1.7 and 2.6 times the measured."}, "notes": ["BoltzTraP2 interpolated the bands from 276 irreducible k-points. The sums over the Fermi surface are at 300 K, without spin–orbit coupling. The plasma frequency is Drude's, unscreened. All electrons are taken to have one mean free path λ, which isn't calculated. Correlations that make electrons heavier are left out."], "structure": {"cell": {"a": 4.188, "c": 10.84}, "sites": [["La", "2g", 0, 0.5, 0.2474], ["Pt", "1a", 0, 0, 0], ["Pt", "2g", 0, 0.5, 0.6401], ["Cu", "1b", 0.5, 0.5, 0], ["Zn", "1c", 0.5, 0.5, 0.5], ["Zn", "1d", 0, 0, 0.5], ["Zn", "2g", 0, 0.5, 0.8752]], "relaxed_in": "r²SCAN", "starting_structure": "a calculated one from the Alexandria database"}, "values": {"plasma_frequency_eV": 4.44, "rms_fermi_velocity_1e5_m_per_s": 5.38, "resistivity_times_mean_free_path_1e-16_ohm_m2": 13.9, "lowest_plasma_frequency_eV": 3.67, "highest_plasma_frequency_eV": 4.77, "resistivity_times_mean_free_path_along_best_axis_1e-16_ohm_m2": 11.6, "resistivity_times_mean_free_path_along_worst_axis_1e-16_ohm_m2": 22.5}, "ground_state": {"method": "r²SCAN", "program": "dft", "energy_above_hull_meV_per_atom": 52, "magnetic_order": "none"}, "notes_on_the_results": {"notes": ["The plasma frequency is 4.77 eV in the ab plane and 3.67 along c, with a root mean square of 4.44. On their own k-mesh, these sums have 0.50 states per eV and atom at the Fermi level.", "The resistivity times λ is 11.6 × 10⁻¹⁶ Ω m² in the ab plane and 22.5 along c, with a harmonic mean of 13.9."]}, "run_times": {"this_property": ["r²SCAN single point with band energies (10 atoms, 256 k-points, bands at 50 k-points): 29 s on 4 vCPUs (AMD EPYC).", "r²SCAN single point with band energies, 4 runs (10 atoms, 256 k-points): from 13 s (bands at 115 k-points) to 33 s (bands at 320 k-points) on 16 vCPUs (AMD EPYC), summing to 92 s.", "BoltzTraP2, band interpolation and Boltzmann transport, 3 runs (10 atoms, 10 bands): from 5 s (50 irreducible k-points) to 6 s (276 irreducible k-points) on 4 vCPUs (AMD EPYC), summing to 16 s.", "Together these used 28 vCPU-minutes."]}}